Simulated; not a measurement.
{"film": "amorphous In–Ga–Zn oxide (In:Ga:Zn = 2:1:3)", "defect": "one added H", "method": "Plane-wave PAW DFT in VASP 6.6.1, with the potentials In_d, Ga_d_GW, Zn, O and H, at 450 eV, in a periodic amorphous cell of about 72 metal atoms, made self-consistent at the one k-point (¼, ¼, ¼). Each run begins with a rough one in PBEsol, which in a charged cell gives a BRMIX warning, as it starts from neutral atoms. Every run is a single point at a structure that r²SCAN relaxed in our DFT code, in a cell that a learned potential had quenched. A defect's structure is a minimum from a search about one site. It needn't be the lowest there, nor its charge the stable one. The cell has one defect for about 100 O, and a uniform background cancels any charge. Its O are matched to the perfect film's by the least movement, which also names any vacant site, and a distance from the defect is from the nearest of that site and its H. r²SCAN and LAK are meta-GGAs, and HSE06 is a screened hybrid. A quadrupole coupling, as NMR sees it, is C_Q = eQV_zz/h, where V_zz is the largest principal value in size of the electric field gradient at the nucleus, with the atoms at rest and no spin. η is that tensor's asymmetry, from 0 to 1, and near 1 the sign of C_Q means little. Q is 2.85783 for ²H, −25.58 for ¹⁷O, 772 for ¹¹⁵In, 107 for ⁷¹Ga and 122 for ⁶⁷Zn, in mb (Pyykkö, Mol. Phys. 116, 1328, 2018), the last good to 8%. The cores are frozen, so their polarisation is left out. The atoms described are any H, any hydroxyl's O, the nearest metal to any H on metal and, where electrons are trapped, the nearby metal or pair of metals whose spheres gain most s electrons in r²SCAN. Beside an H, those must also match the metals that hold the electrons in our DFT code. If that leaves no O or no metal, the most changed one is added, which is that within 4 Å whose 1s level the defect moves most, up or down. In, Ga and Zn count as bonded to O within 2.65, 2.35 and 2.5 Å, and to H within 2.45, 2.2 and 2.25, and H to O within 1.3.", "film's_making": "The film is modelled by 7 cubic, periodic and stoichiometric cells of 162 atoms, with no surface and no hydrogen of their own. A learned potential cooled each from a melt, at 10 K/ps from 1,900 to 700 K, at no pressure. 3 more of this film's cells were dropped for beginning to crystallise. r²SCAN relaxed the cells to zero pressure, though a cube keeps a shear stress of about 1 GPa, and aged them: it put a vacancy (neutral, and +2) or a proton at each O, or a hydride beside each metal atom, relaxed, undid that and relaxed again, and kept any form that was over 0.04 eV lower with no O–O or metal–metal bond. A wider search can still find lower ones. A sputtered or ALD film isn't made so, and its structure may differ.", "known_errors": "Against PySCF's r²SCAN with all electrons in 11 small molecules, the gradients at In, Ga and Zn were on average 10 to 12% too small with the usual potentials, and 2 to 4% with semicore ones, which free the next s and p shells. With either they were about 4% too small at O, and 3% too large at H. In four cells of amorphous InGaZnO₄, semicore potentials raised In's by 10%, Ga's by 9% and Zn's by 4%. No value here is corrected for that. In five defects' cells with the usual potentials, a cutoff of 600 eV or four k-points moved an element's in r²SCAN by under 1% on average. No larger cell was tried, and no second code has repeated a film.", "lab_check": "Against seven measured couplings of Zn, Ga and O in crystalline oxides and hydroxides, r²SCAN's median miss was 20%, which misses our bar of 15%, LAK's 20% and HSE06's 18%. r²SCAN's were 20 to 26% too small at three Ga, 43% at the one Zn, and up to 17% too large at three O. With semicore potentials, which we tried afterwards, its median miss was 18%. We found none at In or H, or in a film.", "series": "Quadrupole couplings: added H atoms in amorphous In–Ga–Zn oxide (In:Ga:Zn = 2:1:3)", "cell": {"name": "cell 1, site 117", "atoms_with_no_defect": "In24 Ga12 Zn36 O90", "side_Å": 12.56, "film's_density_g/cm³": 6.06}, "charge": "−1", "hydrogen_is": "a hydroxyl", "atoms_within_4_Å_of_the_defect_or_described_below,_by_their_numbers_in_this_cell,_xyz_in_Å": "H 162: 0.00 0.00 0.00; O 81: 0.47 0.86 -0.40; O 119: -0.57 -1.17 0.30; Zn 58: 1.30 -1.87 0.31; Zn 48: 1.02 -0.09 -2.17; Zn 46: -0.12 2.21 1.07; In 18: -2.07 -0.69 -1.21; Zn 59: 2.13 1.58 0.51; In 1: -0.85 -1.04 2.37; O 99: -0.61 1.12 2.52; O 154: 2.30 -1.29 -1.31; O 117: -0.72 -0.62 -2.84; Zn 42: -0.32 2.48 -1.65; O 91: -2.12 1.49 -1.60; O 132: 1.47 -1.37 2.31; O 79: 0.96 3.25 -0.21; O 97: 1.11 1.82 -2.86; Zn 43: 2.43 0.43 2.64; O 72: -1.86 3.00 1.09; O 106: -2.53 -2.72 -1.11; O 139: -2.86 -0.42 2.62; O 96: 3.52 1.56 -0.83", "about_this_form": ["In r²SCAN this form's highest filled level lies over the conduction edge or within 0.3 eV of it, so in a larger cell the band may take its electrons.", "Its H is bonded as at charge +1, and metals nearby trap the two further electrons. Except in Ga-rich films with no In, such forms nearly always lie over their site's form at +1 in HSE06, even with the Fermi level at the conduction edge.", "The film doesn't go back once this defect is undone, so its changes include a lasting rearrangement."], "nuclei": [{"nucleus": "²H of atom 162", "is": "a hydroxyl's H", "neighbours_(and_how_many_O_each_metal_has)": "nearest O at 1.059 and 1.34 Å; its O has Zn at 2.03 Å (3 O), Zn at 2.08 Å (5 O), Zn at 2.09 Å (4 O), Zn at 2.20 Å (5 O)", "C_Q_MHz": {"r²SCAN": 0.09, "LAK": 0.082, "HSE06": 0.089}, "η": {"r²SCAN": 0.03, "LAK": 0.03, "HSE06": 0.03}}, {"nucleus": "¹⁷O of atom 81", "is": "a hydroxyl's O", "neighbours_(and_how_many_O_each_metal_has)": "Zn at 2.03 Å (3 O), Zn at 2.08 Å (5 O), Zn at 2.09 Å (4 O), Zn at 2.20 Å (5 O); H at 1.059 Å", "from_the_defect_Å": 1.06, "in_the_perfect_film": "Zn at 1.88 Å (4 O), Zn at 1.92 Å (5 O), Zn at 2.08 Å (5 O), In at 2.31 Å (7 O)", "moved_from_there_Å": 2.55, "in_the_perfect_film_in_r²SCAN": {"C_Q_MHz": -3.31, "η": 0.7}, "C_Q_MHz": {"r²SCAN": 1.35, "LAK": -1.58, "HSE06": 1.45}, "η": {"r²SCAN": 0.81, "LAK": 0.88, "HSE06": 0.77}}, {"nucleus": "⁶⁷Zn of atom 59", "is": "a metal with a share of the trapped electrons", "neighbours": "O at 1.93, 2.03 and 2.17 Å; nearest metal Zn at 2.41 Å", "from_the_defect_Å": 2.7, "in_the_perfect_film": "O at 1.88, 1.95, 2.01 and 2.07 Å; nearest metal Zn at 2.71 Å", "moved_from_there_Å": 0.59, "s_electrons_gained_in_r²SCAN": 0.1, "in_the_perfect_film_in_r²SCAN": {"C_Q_MHz": -23.5, "η": 0.25}, "C_Q_MHz": {"r²SCAN": 23.9, "LAK": 24.8, "HSE06": 25.3}, "η": {"r²SCAN": 0.37, "LAK": 0.41, "HSE06": 0.44}}, {"nucleus": "⁶⁷Zn of atom 43", "is": "a metal with a share of the trapped electrons", "neighbours": "O at 2.04, 2.04 and 2.07 Å; nearest metal Zn at 2.43 Å", "from_the_defect_Å": 3.61, "in_the_perfect_film": "O at 1.92, 1.97, 2.05, 2.09 and 2.50 Å; nearest metal Zn at 2.77 Å", "moved_from_there_Å": 0.39, "s_electrons_gained_in_r²SCAN": 0.08, "in_the_perfect_film_in_r²SCAN": {"C_Q_MHz": -22.0, "η": 0.53}, "C_Q_MHz": {"r²SCAN": -8.3, "LAK": -9.5, "HSE06": -9.7}, "η": {"r²SCAN": 0.65, "LAK": 0.57, "HSE06": 0.55}}], "other_atoms_within_4_Å": {"columns": "the atom (and its neighbours), its distance from the defect in Å, C_Q in MHz in the perfect film in r²SCAN, the same here in r²SCAN, LAK and HSE06, and η here in r²SCAN", "rows": ["O 119 (In2Zn, was In2Zn2) 1.34 -1.89 3.66 3.33 3.86 0.53", "Zn 58 (4 O, was 5 O) 2.30 -20.2 13.8 14.1 14.0 0.52", "Zn 48 (5 O, was 4 O) 2.40 33.8 16.6 16.9 -17.1 0.99", "Zn 46 (4 O) 2.46 21.3 38.6 39.3 39.5 0.42", "In 18 (6 O) 2.49 -155 -154 -152 -163 0.34", "In 1 (6 O) 2.73 116 -126 -124 -130 0.72", "O 99 (In2Zn2, was InZn3) 2.83 3.00 -2.62 -2.50 -2.75 0.87", "O 154 (InGaZn2) 2.95 -1.37 -1.85 -1.81 -1.89 0.50", "O 117 (In2Zn) 3.00 3.84 4.22 3.86 4.49 0.75", "Zn 42 (5 O, was 4 O) 3.00 21.1 14.3 14.6 14.4 0.92", "O 91 (In3Zn) 3.05 2.00 2.00 1.83 2.13 0.54", "O 132 (InZn3) 3.06 -2.70 1.62 1.59 1.57 0.96", "O 79 (InZn3) 3.40 5.04 3.56 3.40 3.62 0.65", "O 97 (InZn3) 3.57 -2.51 -3.00 -2.89 -3.07 0.36", "O 72 (In3Zn) 3.70 3.10 1.45 1.46 1.50 0.56", "O 106 (In2Zn) 3.88 5.13 5.61 5.19 5.83 0.33", "O 139 (In2Ga) 3.90 5.55 5.10 4.83 5.32 0.44", "O 96 (InZn3) 3.94 3.79 2.53 2.43 2.64 0.48"]}, "run_times": ["r²SCAN ground state, with core levels and field gradients, in VASP, 2 runs (162 to 163 atoms): 542 to 709 s each on 16 vCPUs (AMD EPYC, Intel Xeon).", "LAK ground state, with core levels and field gradients, in VASP (163 atoms): 639 s on 16 vCPUs (Intel Xeon).", "HSE06 ground state, with core levels and field gradients, in VASP (163 atoms): 2,844 s on 16 vCPUs (Intel Xeon)."]}